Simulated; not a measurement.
{"formula": "BaAlGeF", "space_group": "P4/nmm", "property": "core-level binding energy in X-ray photoemission", "of": {"line": "Ba 3d5/2"}, "method": {"name": "HSE06 without the valence electrons' spin–orbit coupling, with a core electron lifted to the Fermi level on one atom in a supercell of 64 atoms, and the valence electrons relaxed (ΔSCF)", "program": "dft", "known_error": "In our tests without moments, this calculation in HSE06 put 15 measured lines of elements past Ti too low by 0.4 to 2.8 eV, and in our runs it put the 3d lines of Ba and Cs about 5 eV below estimates that add r²SCAN's shift to the metal's measured line, so only differences between one element's crystals should be set against measurements."}, "notes": ["The energies are the calculation's own, with no measured line to set their scale. In the supercell, the DFT code's search for a lower state of the electrons was off. Satellites, vibrations and surfaces are left out."], "caution": "The crystal's structure or ground state is in some doubt; see the notes after the results.", "structure": {"origin_choice": 2, "cell": {"a": 4.227, "c": 9.894}, "sites": [["Ba", "2c", 0.25, 0.25, 0.3418], ["Al", "2a", 0.75, 0.25, 0], ["Ge", "2c", 0.25, 0.25, 0.8452], ["F", "2b", 0.75, 0.25, 0.5]], "relaxed_in": "r²SCAN", "starting_structure": "a calculated one from the Materials Project"}, "values": {"binding_energy_from_the_fermi_level_eV": 776.11, "counted_from": "the Fermi level"}, "ground_state": {"method": "r²SCAN", "program": "dft", "energy_above_hull_meV_per_atom": 0, "magnetic_order": "none"}, "notes_on_the_results": {"notes": ["The same calculation in plain r²SCAN gives 778.95 eV. Part of that difference is the core's own, and alike in all of the element's crystals.", "The energies include −0.06 eV, by which a finer search of the k-points moves their zero in the ground state's own functional.", "The remaining notes are on the crystal's structure and ground state.", "The ground state's bands, in r²SCAN, touch or overlap only slightly, and that functional can close a real gap."]}, "run_times": {"this_property": ["HSE06 single point (8 atoms, 128 k-points): 24 s on 16 vCPUs (AMD EPYC).", "HSE06 ΔSCF core-level binding energy from a ground state and a spin-polarised core-hole run (64 atoms, 16 k-points): 35 min on 32 vCPUs (Intel Xeon).", "r²SCAN single point (8 atoms, 128 k-points): 10 s on 4 vCPUs (AMD EPYC).", "r²SCAN ΔSCF core-level binding energy from a ground state and a spin-polarised core-hole run (64 atoms, 16 k-points): 5.6 min on 16 vCPUs (AMD EPYC).", "Together these used 20 vCPU-hours."]}}